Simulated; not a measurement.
{"formula": "GeSe", "space_group": "Pnma", "property": "a dopant's or impurity's charge states, levels and formation energy", "of": {"defect": "Nb on Ge's site"}, "series": ["Guests on Ge's site in GeSe (Pnma)", "Nb on Ge's site in different crystals"], "results": {"r²SCAN+rVV10": {"method": {"name": "r²SCAN+rVV10 supercell at one k-point, searched from several starting structures in PBEsol, corrected for its size, and set against HSE06's band edges, with the energies of the states that are stable or nearly so from a larger supercell of 96 atoms at four k-points", "program": "VASP 6.6.1 for the supercells and the alignment of the band edges, and our DFT code for the host's permittivities, gap in HSE06 and competing phases, with our own scripts for the search, the relaxations and the size correction", "known_error": "As it's run here, against 33 measured levels of 4d and 5d metals on a site (21 in Si or Ge), this method was 0.18 eV off on average, or 14% of the gap (35% at worst), and mostly too high, where guessing mid-gap is 26% off. Any that it didn't find in the gap (5) count as at its edge. That passed our mark. The tests of the method as it's run here weren't blind: the calculation, and our rules for which values count, were refined after results on those cases had been seen, though nothing was fitted to them. Formation energies were checked only for 8 interstitial 3d metals in Si, and were 0.43 eV (16%) from measured ones on average, and mostly too low.", "formation_energies": "They are VASP's, all shifted by under 0.01 eV, which is our DFT code's difference from it on single points at a charge of 0, each with its own elements. That is because VASP's PAW files here are lighter."}, "values": {"host_band_gap_in_HSE06_eV": 1.36, "stable_charges": [2, 1, 0, -1, -2], "transition_levels": [{"charges": "+2/+1", "above_valence_band_eV": 0.11, "below_conduction_band_eV": 1.25}, {"charges": "+1/0", "above_valence_band_eV": 0.45, "below_conduction_band_eV": 0.91}, {"charges": "0/-1", "above_valence_band_eV": 1.12, "below_conduction_band_eV": 0.24}, {"charges": "-1/-2", "above_valence_band_eV": 1.34, "below_conduction_band_eV": 0.02}], "formation_energy_with_fermi_level_at_valence_band_top_eV": {"+2": 1.77, "+1": 1.88, "0": 2.33, "-1": 3.45, "-2": 4.79, "-3": 6.38}, "formation_energy_with_fermi_level_in_mid_gap_eV": 2.33, "growth_for_these_energies": {"favours_the_defect": "most", "chemical_potentials_from_elements_at_0_K_eV": {"Nb": -2.13, "Ge": 0.0}, "in_equilibrium_with": ["the phases into which the crystal would decompose, in its place", "solid GeSe₂ from the Materials Project", "solid NbSe₂ from the Materials Project"]}, "unpaired_electrons": {"+2": 1, "+1": 2, "0": 3, "-1": 2, "-2": 1}}, "bader_charges": {"method": "Bader's partition of r²SCAN+rVV10's density in our DFT code, on VASP's structures and spins, in units of e. They are usually much smaller than formal charges.", "by_the_cell's_charge": {"+2": {"guest": 1.54, "atom_that_it_replaces": 0.69, "nearest_neighbours": [{"element": "Ge", "count": 2, "mean_charge": 0.62, "in_the_perfect_crystal": 0.69}, {"element": "Se", "count": 6, "mean_charge": -0.69, "in_the_perfect_crystal": -0.69}]}, "+1": {"guest": 1.4, "atom_that_it_replaces": 0.69, "nearest_neighbours": [{"element": "Ge", "count": 2, "mean_charge": 0.6, "in_the_perfect_crystal": 0.69}, {"element": "Se", "count": 5, "mean_charge": -0.72, "in_the_perfect_crystal": -0.69}]}, "0": {"guest": 1.23, "atom_that_it_replaces": 0.69, "nearest_neighbours": [{"element": "Ge", "count": 2, "mean_charge": 0.55, "in_the_perfect_crystal": 0.69}, {"element": "Se", "count": 4, "mean_charge": -0.76, "in_the_perfect_crystal": -0.69}]}, "−1": {"guest": 1.2, "atom_that_it_replaces": 0.69, "nearest_neighbours": [{"element": "Ge", "count": 2, "mean_charge": 0.4, "in_the_perfect_crystal": 0.69}, {"element": "Se", "count": 4, "mean_charge": -0.78, "in_the_perfect_crystal": -0.69}]}, "−2": {"guest": 1.14, "atom_that_it_replaces": 0.69, "nearest_neighbours": [{"element": "Ge", "count": 2, "mean_charge": 0.3, "in_the_perfect_crystal": 0.69}, {"element": "Se", "count": 4, "mean_charge": -0.78, "in_the_perfect_crystal": -0.69}]}}}, "second_code": {"method": "Our DFT code repeated the stable states in r²SCAN+rVV10 as single points on VASP's structures and spins, with its own PAW files and its own energies of the elements. It then searched each for a lower electronic state, with the spin free and the atoms held. The structures, the band edges, any change in a larger supercell and any hydrogen-like estimate are taken from the first calculation, so those aren't checked.", "levels_above_valence_band": {"(+2/+1)": {"VASP_eV": 0.11, "dft_eV": 0.1, "difference_as_percent_of_the_gap": -0.9}, "(+1/0)": {"VASP_eV": 0.45, "dft_eV": 0.44, "difference_as_percent_of_the_gap": -0.7}, "(0/−1)": {"VASP_eV": 1.12, "dft_eV": 1.14, "difference_as_percent_of_the_gap": 1.8}, "(−1/−2)": {"VASP_eV": 1.34, "dft_eV": 1.36, "difference_as_percent_of_the_gap": 1.2}}, "formation_energy_from_the_elements_in_mid_gap": {"VASP_eV": 0.2, "dft_eV": 0.2, "difference_as_percent": -1.0}, "search_by_charge": {"+2": "It found no state more than 0.05 eV lower.", "+1": "It found no state more than 0.05 eV lower.", "0": "It found no state more than 0.05 eV lower.", "−1": "It found no state more than 0.05 eV lower.", "−2": "It found no state more than 0.05 eV lower."}}}, "HSE06": {"method": {"name": "HSE06 supercell at one k-point, with the atoms relaxed from where r²SCAN+rVV10 left them after a search in PBEsol, and corrected for its size, with r²SCAN+rVV10's changes of energy in a larger supercell of 96 atoms at four k-points", "program": "Our DFT code, after the semilocal runs in VASP 6.6.1, with our own scripts for the search, the relaxations and the size correction", "known_error": "As it's run here, against 33 measured levels of 4d and 5d metals on a site (21 in Si or Ge), this method was 0.12 eV off on average, or 10% of the gap (32% at worst), and mostly too high, where guessing mid-gap is 26% off. Any that it didn't find in the gap (6) count as at its edge. That passed our mark. The tests of the method as it's run here weren't blind: the calculation, and our rules for which values count, were refined after results on those cases had been seen, though nothing was fitted to them."}, "values": {"host_band_gap_eV": 1.37, "stable_charges": [2, 1, 0, -1], "transition_levels": [{"charges": "+2/+1", "above_valence_band_eV": 0.11, "below_conduction_band_eV": 1.26}, {"charges": "+1/0", "above_valence_band_eV": 0.48, "below_conduction_band_eV": 0.89}, {"charges": "0/-1", "above_valence_band_eV": 1.23, "below_conduction_band_eV": 0.13}]}}, "DD-RSH-CAM": {"method": {"name": "DD-RSH-CAM supercell at one k-point, with the atoms relaxed from where r²SCAN+rVV10 left them after a search in PBEsol, and corrected for its size, with r²SCAN+rVV10's changes of energy in a larger supercell of 96 atoms at four k-points", "program": "Our DFT code, after the semilocal runs in VASP 6.6.1, with our own scripts for the search, the relaxations and the size correction", "known_error": "As it's run here, against 31 measured levels of 4d and 5d metals on a site (21 in Si or Ge), this method was 0.17 eV off on average, or 13% of the gap (32% at worst), and mostly too high, where guessing mid-gap is 25% off. Any that it didn't find in the gap (6) count as at its edge. That passed our mark. It gave no value for 2 more. The tests of the method as it's run here weren't blind: the calculation, and our rules for which values count, were refined after results on those cases had been seen, though nothing was fitted to them."}, "values": {"host_band_gap_eV": 1.31, "stable_charges": [2, 1, 0, -1], "transition_levels": [{"charges": "+2/+1", "above_valence_band_eV": 0.1, "below_conduction_band_eV": 1.21}, {"charges": "+1/0", "above_valence_band_eV": 0.46, "below_conduction_band_eV": 0.85}, {"charges": "0/-1", "above_valence_band_eV": 1.23, "below_conduction_band_eV": 0.07}], "capture_of_a_carrier": {"charge_before": 1, "captures": "electron", "zero_phonon_line_eV": 0.85, "relaxation_energy_eV": 0.56, "mean_phonon_energy_meV": 10, "huang_rhys_factor": 54.1, "classical_barrier_to_nonradiative_capture_eV": 0.04, "emission_peak_if_radiative_eV": null, "emission_width_at_300_K_eV": null}}}}, "formation_energy_from_the_elements_in_mid_gap": {"about": "The guest comes from its element at 0 K, and any atom that it replaces returns to its own, so no compound limits their chemical potentials. The Fermi level is in the middle of HSE06's gap, and each method has its own lowest charge there. The elements have r²SCAN's structures and magnetic orders in each method, but for weak moments and moves worth under 0.05 eV, and any change that r²SCAN found in a larger supercell is added in each. Unless it's noted otherwise, the r²SCAN and rev-vdW-DF2 values are VASP's, shifted by our DFT code's difference from it on single points in r²SCAN. The HSE06 value comes from the same code and supercells as its levels, with no dispersion forces. The rev-vdW-DF2 value comes from single points in VASP on r²SCAN's structures and spins, at each charge within 0.5 eV of the lowest in r²SCAN. HSE06's and rev-vdW-DF2's formation energies haven't been checked against measurements. The charge in mid-gap is 0 in r²SCAN+rVV10, 0 in HSE06, +1 in rev-vdW-DF2. HSE06's value rests on elemental Nb, and a hybrid is poorly suited to a metal with partly filled d bands.", "r²SCAN+rVV10": {"program": "VASP, shifted towards our DFT code", "charge": 0, "energy_eV": 0.2}, "HSE06": {"program": "our DFT code", "charge": 0, "energy_eV": 0.03, "by_charge_with_fermi_level_at_valence_band_top_eV": {"+2": -0.56, "+1": -0.45, "0": 0.03, "−1": 1.26}}, "rev-vdW-DF2": {"program": "VASP, shifted towards our DFT code", "charge": 1, "energy_eV": 0.9}, "agreement": {"on_the_sign": "too near zero to tell", "spread_eV": 0.87, "spread_as_percent_of_the_mean_size": 231}}, "explaining_quantities": {"about": "These are for the first supercell, and the charges that came out stable, except those whose energy is only an estimate. Each functional relaxes from the last one's structure, and stops once it's predicted to gain under 8 meV more (16 in r²SCAN, after its first step), so distances may be a few hundredths of an Å off its own minimum, or still the last one's. One k-point can split bonds that should be equal, by as much as 6% for a soft centre in a narrow gap, and so a splitting of that size doesn't show a real distortion. A guest's move off its site may be false too. Orbitals are Kohn–Sham ones at the supercell's one k-point, which misses the band edges, and count from that functional's own valence-band top with no correction for the cell's charge, so they aren't transition levels. The nearest atoms needn't all be bonded.", "host_band_edges_on_r²SCAN+rVV10's_structure_with_the_mean_potentials_aligned": {"r²SCAN+rVV10": {"valence_band_top_eV": 0.0, "conduction_band_bottom_eV": 1.02}, "HSE06": {"valence_band_top_eV": -0.15, "conduction_band_bottom_eV": 1.21}}, "host_static_permittivity_in_r²SCAN_principal_values": [16.9, 17.6, 22.3], "r²SCAN+rVV10": {"moments_and_shares": "within VASP's atomic spheres", "nearest_atoms_of_the_replaced_atom_Å": {"Se": [2.54, 2.55]}, "by_charge": {"+2": {"nearest_atoms_Å": {"Se": [2.7, 2.86, 3.02, 3.16], "Ge": [2.92, 2.95]}, "guest_off_its_site_Å": 0.56, "largest_move_of_a_host_atom_Å": 0.58, "the_cell's_moment_μB": 1, "moment_on_the_guest_μB": 0.81, "highest_filled_orbital": {"eV": -0.13, "percent_on_the_guest": 30}, "lowest_empty_orbital": {"eV": 0.63, "percent_on_the_guest": 57}}, "+1": {"nearest_atoms_Å": {"Se": [2.67, 2.68, 2.86, 3.08], "Ge": [2.89, 3.1]}, "guest_off_its_site_Å": 0.57, "largest_move_of_a_host_atom_Å": 0.38, "the_cell's_moment_μB": 2, "moment_on_the_guest_μB": 1.35, "highest_filled_orbital": {"eV": 0.16, "percent_on_the_guest": 54}, "lowest_empty_orbital": {"eV": 0.91, "percent_on_the_guest": 52}}, "0": {"nearest_atoms_Å": {"Se": [2.66, 2.7, 2.77], "Ge": [2.87, 2.88]}, "guest_off_its_site_Å": 0.83, "largest_move_of_a_host_atom_Å": 0.62, "the_cell's_moment_μB": 3, "moment_on_the_guest_μB": 1.75, "highest_filled_orbital": {"eV": 0.21, "percent_on_the_guest": 54}, "lowest_empty_orbital": {"eV": 1.23, "percent_on_the_guest": 24}}, "-1": {"nearest_atoms_Å": {"Se": [2.71, 2.74], "Ge": [2.67, 2.67]}, "guest_off_its_site_Å": 0.84, "largest_move_of_a_host_atom_Å": 0.63, "the_cell's_moment_μB": 2, "moment_on_the_guest_μB": 1.32, "highest_filled_orbital": {"eV": 0.24, "percent_on_the_guest": 21}, "lowest_empty_orbital": {"eV": 1.1, "percent_on_the_guest": 29}}, "-2": {"nearest_atoms_Å": {"Ge": [2.58], "Se": [2.59, 2.66, 2.73]}, "guest_off_its_site_Å": 0.88, "largest_move_of_a_host_atom_Å": 0.66, "the_cell's_moment_μB": 1, "moment_on_the_guest_μB": 0.66, "highest_filled_orbital": {"eV": 0.57, "percent_on_the_guest": 47}, "lowest_empty_orbital": {"eV": 1.03, "percent_on_the_guest": 33}}}}, "HSE06": {"moments_and_shares": "Hirshfeld's and Voronoi's, in our DFT code", "nearest_atoms_of_the_replaced_atom_Å": {"Se": [2.53, 2.55]}, "by_charge": {"+2": {"nearest_atoms_Å": {"Se": [2.67, 2.85, 3.0, 3.14], "Ge": [2.92, 2.93]}, "guest_off_its_site_Å": 0.57, "largest_move_of_a_host_atom_Å": 0.55, "the_cell's_moment_μB": 1, "moment_on_the_guest_μB": 0.92, "highest_filled_orbital": {"eV": -0.18, "percent_on_the_guest": 8}, "lowest_empty_orbital": {"eV": 1.09, "percent_on_the_guest": 43}}, "+1": {"nearest_atoms_Å": {"Se": [2.68, 2.68, 2.84, 3.1], "Ge": [2.9, 3.09]}, "guest_off_its_site_Å": 0.57, "largest_move_of_a_host_atom_Å": 0.37, "the_cell's_moment_μB": 2, "moment_on_the_guest_μB": 1.61, "highest_filled_orbital": {"eV": 0.0, "percent_on_the_guest": 34}, "lowest_empty_orbital": {"eV": 1.34, "percent_on_the_guest": 37}}, "0": {"nearest_atoms_Å": {"Se": [2.69, 2.74], "Ge": [2.89, 2.89]}, "guest_off_its_site_Å": 0.83, "largest_move_of_a_host_atom_Å": 0.64, "the_cell's_moment_μB": 3, "moment_on_the_guest_μB": 2.12, "highest_filled_orbital": {"eV": 0.17, "percent_on_the_guest": 39}, "lowest_empty_orbital": {"eV": 1.65, "percent_on_the_guest": 14}}, "-1": {"nearest_atoms_Å": {"Se": [2.71, 2.71], "Ge": [2.67, 2.67]}, "guest_off_its_site_Å": 0.84, "largest_move_of_a_host_atom_Å": 0.66, "the_cell's_moment_μB": 2, "moment_on_the_guest_μB": 1.6, "highest_filled_orbital": {"eV": 0.31, "percent_on_the_guest": 15}, "lowest_empty_orbital": {"eV": 1.51, "percent_on_the_guest": 16}}}}, "DD-RSH-CAM": {"moments_and_shares": "Hirshfeld's and Voronoi's, in our DFT code", "nearest_atoms_of_the_replaced_atom_Å": {"Se": [2.54]}, "by_charge": {"+2": {"nearest_atoms_Å": {"Se": [2.67, 2.85, 3.0, 3.14], "Ge": [2.93, 2.94]}, "guest_off_its_site_Å": 0.56, "largest_move_of_a_host_atom_Å": 0.57, "the_cell's_moment_μB": 1, "moment_on_the_guest_μB": 0.94, "highest_filled_orbital": {"eV": -0.17, "percent_on_the_guest": 6}, "lowest_empty_orbital": {"eV": 1.08, "percent_on_the_guest": 42}}, "+1": {"nearest_atoms_Å": {"Se": [2.67, 2.68, 2.84, 3.1], "Ge": [2.91, 3.09]}, "guest_off_its_site_Å": 0.56, "largest_move_of_a_host_atom_Å": 0.37, "the_cell's_moment_μB": 2, "moment_on_the_guest_μB": 1.61, "highest_filled_orbital": {"eV": -0.04, "percent_on_the_guest": 29}, "lowest_empty_orbital": {"eV": 1.31, "percent_on_the_guest": 35}}, "0": {"nearest_atoms_Å": {"Se": [2.69, 2.74], "Ge": [2.9, 2.9]}, "guest_off_its_site_Å": 0.81, "largest_move_of_a_host_atom_Å": 0.63, "the_cell's_moment_μB": 3, "moment_on_the_guest_μB": 2.12, "highest_filled_orbital": {"eV": 0.13, "percent_on_the_guest": 36}, "lowest_empty_orbital": {"eV": 1.6, "percent_on_the_guest": 14}}, "-1": {"nearest_atoms_Å": {"Se": [2.71, 2.71], "Ge": [2.69, 2.69]}, "guest_off_its_site_Å": 0.83, "largest_move_of_a_host_atom_Å": 0.65, "the_cell's_moment_μB": 2, "moment_on_the_guest_μB": 1.62, "highest_filled_orbital": {"eV": 0.33, "percent_on_the_guest": 15}, "lowest_empty_orbital": {"eV": 1.46, "percent_on_the_guest": 15}}}}}, "structure": {"host": {"relaxed_in": "r²SCAN+rVV10", "relaxed_by": "our DFT code", "cell": {"a": 10.967, "b": 3.797, "c": 4.549}, "sites": [["Ge", "4c", 0.1245, 0.25, 0.1161], ["Se", "4c", 0.3517, 0.25, 0.9891]], "starting_structure": "a measured one from the Crystallography Open Database"}, "defect_in_r²SCAN+rVV10": {"supercell_vectors_Å": [[0.0, -3.797, -9.098], [0.0, -11.391, 0.0], [-10.967, 0.0, -4.549]], "the_16_nearest_atoms_from_the_guest_by_charge_Å": {"+2": [["Se", 0.67, -1.87, 1.72], ["Se", 0.68, 1.93, 1.66], ["Se", 2.69, 0.06, -0.29], ["Se", -2.16, 0.01, 1.88], ["Ge", -2.17, -1.73, -0.92], ["Ge", -2.2, 1.74, -0.91], ["Se", 0.73, -1.7, -2.39], ["Se", 0.71, 1.87, -2.44], ["Se", -2.62, 0.0, -2.67], ["Ge", 0.57, -3.86, 0.13], ["Ge", 0.6, 3.93, 0.09], ["Ge", 3.28, -1.76, -1.96], ["Ge", 0.43, 0.06, -4.24], ["Ge", 3.27, 1.91, -1.97], ["Ge", -1.64, -1.98, 3.5], ["Ge", 3.11, 1.89, 2.51]], "+1": [["Se", 0.71, -1.8, 1.74], ["Se", 0.68, 2.02, 1.6], ["Se", 2.63, 0.23, -0.46], ["Se", -2.22, 0.13, 1.8], ["Ge", -2.16, -1.59, -1.06], ["Se", 0.75, -1.53, -2.57], ["Ge", -2.14, 1.97, -1.06], ["Se", 0.78, 2.12, -2.79], ["Ge", 0.54, -3.7, 0.08], ["Se", -2.59, 0.16, -2.81], ["Ge", 0.55, 4.0, 0.01], ["Ge", 3.27, -1.59, -2.08], ["Ge", 3.19, -1.6, 2.42], ["Ge", -1.89, -1.81, 3.51], ["Ge", 3.26, 2.06, -2.14], ["Ge", 3.15, 2.04, 2.34]], "0": [["Se", 0.96, 1.98, 1.46], ["Se", 0.96, -1.98, 1.49], ["Se", -2.12, -0.03, 1.67], ["Se", 2.64, -0.02, -0.81], ["Ge", -1.81, -1.75, -1.38], ["Ge", -1.86, 1.73, -1.35], ["Ge", 0.71, -3.82, -0.22], ["Se", 1.08, 1.91, -3.22], ["Se", -2.33, -0.01, -3.12], ["Ge", 0.75, 3.82, -0.25], ["Se", 1.09, -1.93, -3.27], ["Ge", 0.83, -0.03, 4.18], ["Ge", -1.85, 1.95, 3.31], ["Ge", -1.79, -1.99, 3.35], ["Ge", 3.49, -1.86, 1.88], ["Ge", 3.46, 1.91, 1.91]], "-1": [["Se", 0.94, 2.0, 1.41], ["Se", 0.96, -1.99, 1.45], ["Ge", -1.73, -1.49, -1.37], ["Ge", -1.73, 1.48, -1.39], ["Se", -2.14, -0.07, 1.66], ["Se", 2.59, -0.01, -0.89], ["Ge", 0.56, -3.79, -0.28], ["Ge", 0.61, 3.83, -0.3], ["Se", 1.07, 1.91, -3.36], ["Se", -2.28, -0.02, -3.33], ["Se", 1.08, -1.92, -3.41], ["Ge", 0.85, 0.0, 4.02], ["Ge", -1.94, 1.91, 3.27], ["Ge", 3.49, -1.86, 1.75], ["Ge", 3.47, 1.93, 1.78], ["Ge", -1.97, -2.0, 3.52]], "-2": [["Ge", -1.67, 1.38, -1.36], ["Ge", -1.62, -1.36, -1.48], ["Se", 0.9, 2.04, 1.33], ["Se", 0.97, -2.01, 1.36], ["Se", -2.11, -0.06, 1.62], ["Se", 2.56, -0.01, -0.95], ["Ge", 0.58, -3.77, -0.39], ["Ge", 0.63, 3.84, -0.41], ["Ge", 0.84, 0.0, 3.92], ["Se", 1.07, 1.96, -3.45], ["Se", -2.33, 0.02, -3.42], ["Se", 1.06, -1.93, -3.51], ["Ge", -1.98, 1.94, 3.22], ["Ge", 3.44, 1.94, 1.66], ["Ge", 3.51, -1.86, 1.64], ["Ge", -2.0, -1.97, 3.49]]}}}, "notes": {"on all the methods": ["Charges from +3 to −3 were calculated, in a supercell of 48 atoms whose images lie 9.9 Å apart. There, at one mean-value k-point, away from Γ, VASP relaxed 113 defect structures with PBEsol, and then, with r²SCAN+rVV10, the best at each charge that the defect held. A relaxation stops, often at its first step in the second functional, once it is predicted to gain under 4 meV more in the first or 8 meV in the second (16 after its first step), and that gain is counted. One that runs out of steps may have up to 50 meV left. The size correction (after Kumagai and Oba) uses a static permittivity of 17 to 22 by axis. Of the structures in PBEsol, 68 began from random distortions, at charges of +3, +2, +1, 0, −1, −2 and −3, and nine of these came to no usable end. Where PBEsol left other forms near the best there, the lowest few were relaxed in r²SCAN+rVV10 too. Last, nine in PBEsol began from the best structure of a nearby charge. That stage found no clearly lower state that is counted. Since the first supercell's size can decide between close structures, seven more of them, at charges of +3, +2, +1 and −3, were relaxed in r²SCAN+rVV10 in a larger one too. So was one that came of relaxing a winner's structure at a nearby charge in the first supercell, at a charge of +2. For the charge +3 such a structure lies 0.27 eV (20% of HSE06's gap) below the earlier choice there, and 0.09 eV above it in the first supercell. It takes that one's place in both cells. A structure that was replaced didn't go on to the hybrids, in which it could be the lower.", "Only the nearest neighbours are listed, so longer bonds may be left out.", "Every value leaves out spin–orbit coupling, which in r²SCAN+rVV10 narrows the host's gap by 0.02 eV (2%).", "The host was relaxed with its symmetry kept. On a coarser k-mesh that both codes took, VASP's gap with the supercell's PAW files differs from our DFT code's in HSE06 by −0.004 eV (−0.3%), and in DD-RSH-CAM by +0.037 eV (+2.8%).", "DD-RSH-CAM's share of exact exchange comes from the electronic permittivity in r²SCAN, and wasn't made self-consistent. Fitted to the screening in the random-phase approximation on r²SCAN's bands, its inverse range is 1.23 Å⁻¹.", "The search can still miss a lower structure. In 91 settled defects of a random sample, twelve further random starting structures at each charge that they held lowered the least energy at some Fermi level by over 0.1 eV in 11, in r²SCAN's first supercell. The median of those falls was 0.4 eV (17% of the gap), and the largest 1.9 eV. Counting unstable charges too, 27 of 424 states fell by over 0.1 eV. This record's values include no such further random structures.", "To scale any error here, 0.1 eV is 7.4% of this crystal's gap in HSE06. The tests and other runs of ours that the methods' notes cite mostly used earlier builds of the programs."], "on r²SCAN+rVV10": ["Aligned by the mean electrostatic potential, HSE06's valence-band top lies 0.15 eV below r²SCAN+rVV10's, and its conduction-band bottom 0.19 eV above r²SCAN+rVV10's, whose gap is 1.02 eV with the supercell's settings. Unless it is said below, a deep level stays put while those edges move, so its depth changes by that edge's shift.", "With r²SCAN+rVV10, VASP also relaxed the states that are stable or nearly so in a larger supercell, of 96 atoms whose images lie 14.2 Å apart, and corrected them likewise. That changed their energies by +0.07 eV at +3, +0.32 eV at +2, +0.21 eV at +1, +0.24 eV at 0, +0.30 eV at −1, +0.43 eV at −2 and +0.66 eV at −3. In that cell they and the perfect crystal were last relaxed with four k-points in place of one, which by itself changed their energies by up to 0.07 eV. The results include those changes, while the structures and the relaxation that follows a capture are the first cell's. Any other charge takes the change of the nearest one that was repeated, or of that one's earlier structure where the larger cell chose another. Counting from the valence-band top, and with the structures that the larger cell chose, the first cell alone gave (+2/+1) at 0.22 eV; (+1/0) at 0.43 eV; (0/−1) at 1.05 eV; (−1/−2) at 1.21 eV. A still larger cell might move (+2/+1), (−1/−2) and the formation energy by up to as much again, either way.", "These energies put the crystal 12 meV per atom above its competing phases of other formulas, which is within the functional's error, so it is taken as level with them, which narrows the chemical potentials' range or fixes them.", "At a charge of +1 the defect can capture an electron from the conduction-band bottom, which frees 0.90 eV. The atoms then move, by 10.8 amu^½ Å in mass-weighted distance, and give 0.57 eV to phonons, so the emission peaks at 0.34 eV. Of that relaxation, 0.04 eV is the correction for the cell's size, mostly for the ions' polarisation beyond it. The motion and its forces are only those within the cell. By the forces that set off that motion, the phonons' mean energy is 10 meV, and so the Huang–Rhys factor is 56. That makes the band 0.18 eV wide at half its height in the cold, and 0.41 eV at 300 K. The two states' parabolas cross 0.05 eV up, which is the classical barrier to capture without light. Any error in HSE06's gap passes into these energies. Stiff modes rule the phonons' mean energy, so the Huang–Rhys factor is a lower bound. This isn't the light of a transition within Nb's own d or f shells, which wasn't calculated. By these energies so much of what the capture frees goes to phonons that it would hardly give light, so its peak and width are only for information. In our tests of an earlier version of this method in GaN, emission peaks were 0.15 to 0.9 eV too low, or 4 to 26% of its gap.", "At a charge of +3 and −3 at least one starting structure didn't settle, or moved atoms too far out for this cell, and is left out. Where Nb has a partly filled d or f shell, its levels are less sure, since r²SCAN misplaces such a shell. That near the valence-band top, and at so high a charge, (+2/+1) may not lie in the gap at all, given the error of the correction for the cell's size. That near the conduction-band bottom, and at so high a charge, (−1/−2) may not lie in the gap at all, given the error of the correction for the cell's size.", "At a charge of −3, where it isn't stable, the last carriers may be the band's own, which only so small a cell holds near the defect. The level (+2/+1) lies inside r²SCAN's own valence band, and would leave the gap if it moved with that edge to HSE06's. The level (−1/−2) lies inside r²SCAN's own conduction band, and would leave the gap if it moved with that edge to HSE06's. The charge −1 is stable by only 0.11 eV, which is within this method's error, so it may not be stable at all.", "The chemical potentials rest on energies at 0 K in r²SCAN+rVV10, by our DFT code, of the elements, the host and any competing phases, each relaxed within its symmetry and searched for lower magnetic states in small cells. Those phases were picked from lists of known and predicted crystals by earlier calculations and learned potentials' estimates, so one may have been missed. Unmeasured cells that seem to be only the host with a little of the guest weren't counted."], "on HSE06": ["Our DFT code then relaxed the perfect cell and seven of the defect's structures in HSE06, on the same lattice but without dispersion forces. The perfect cell's atoms moved by up to 0.01 Å, which gained 0.01 eV, and the defect's structures were given the same moves beforehand. The valence-band top and the gap of 1.37 eV are HSE06's by our DFT code for the crystal's own cell, whose atoms were relaxed likewise, but on a k-mesh and with its symmetry kept. That widened the gap by 0.01 eV.", "At each structure's end our DFT code searched for a lower electronic state, with the net spin free. The atoms were held in that search, so it can miss a state that is lower only once they have moved. For the states that count it found none more than 0.03 eV lower.", "With r²SCAN+rVV10, VASP also relaxed the states that are stable or nearly so in a larger supercell, of 96 atoms whose images lie 14.2 Å apart, and corrected them likewise. That changed their energies by +0.07 eV at +3, +0.32 eV at +2, +0.21 eV at +1, +0.24 eV at 0, +0.30 eV at −1, +0.43 eV at −2 and +0.66 eV at −3. In that cell they and the perfect crystal were last relaxed with four k-points in place of one, which by itself changed their energies by up to 0.07 eV. HSE06 wasn't run in that cell, and its energies at those charges are given the same changes. A still larger cell might move a level by up to as much again, either way. Any other charge takes the change of the nearest one that was repeated, or of that one's earlier structure where the larger cell chose another.", "As the Fermi level rises through the gap, the defect's charge goes from +2 to +1, then 0, then −1. (+2/+1) lies 0.11 eV above the valence-band top and 1.26 eV below the conduction-band bottom. (+1/0) lies 0.48 eV above the valence-band top and 0.89 eV below the conduction-band bottom. (0/−1) lies 1.23 eV above the valence-band top and 0.13 eV below the conduction-band bottom.", "Counting from the valence-band top, the study from r²SCAN+rVV10's energies, in HSE06's gap of 1.36 eV on r²SCAN's structure, has (+2/+1) at 0.11 eV; (+1/0) at 0.45 eV; (0/−1) at 1.12 eV; (−1/−2) at 1.34 eV.", "The defect's own relaxation in HSE06 gained 0.03 eV at +3, 0.04 eV at +2, 0.02 eV at +1, 0.01 eV at 0, 0.02 eV at −1, 0.03 eV at −2 and 0.04 eV at −3.", "At a charge of +1 the defect can capture an electron from the conduction-band bottom, which frees 0.89 eV. The atoms then move, by 10.4 amu^½ Å in mass-weighted distance, and give 0.60 eV to phonons, so the emission peaks at 0.29 eV. Of that relaxation, 0.05 eV is the correction for the cell's size, mostly for the ions' polarisation beyond it. The motion and its forces are only those within the cell. By the forces that set off that motion, the phonons' mean energy is 11 meV, and so the Huang–Rhys factor is 56. That makes the band 0.19 eV wide at half its height in the cold, and 0.42 eV at 300 K. The two states' parabolas cross 0.04 eV up, which is the classical barrier to capture without light. Any error in HSE06's gap passes into these energies. Stiff modes rule the phonons' mean energy, so the Huang–Rhys factor is a lower bound. This isn't the light of a transition within Nb's own d or f shells, which wasn't calculated. By these energies so much of what the capture frees goes to phonons that it would hardly give light, so its peak and width are only for information. This hybrid's light, as it's calculated here, wasn't checked against measurement.", "At a charge of +3 and −3 at least one starting structure didn't settle, or moved atoms too far out for this cell, and is left out. Where Nb has a partly filled d or f shell, its levels are less sure, since its starting structures and spins come from semilocal functionals, and a hybrid too can misplace such a shell. That near the valence-band top, and at so high a charge, (+2/+1) may not lie in the gap at all, given the error of the correction for the cell's size."], "on DD-RSH-CAM": ["Our DFT code then relaxed the perfect cell and seven of the defect's structures in DD-RSH-CAM, on the same lattice but without dispersion forces. The perfect cell's atoms moved by up to 0.01 Å, which gained 0.00 eV, and the defect's structures were given the same moves beforehand. The valence-band top and the gap of 1.31 eV are DD-RSH-CAM's by our DFT code for the crystal's own cell, whose atoms were relaxed likewise, but on a k-mesh and with its symmetry kept. That hardly changed the gap. DD-RSH-CAM's share of exact exchange falls from 100% at short range to 8% at long range, which is the inverse of the crystal's electronic permittivity, and is half way between at 0.4 Å.", "At each structure's end our DFT code searched for a lower electronic state, with the net spin free. The atoms were held in that search, so it can miss a state that is lower only once they have moved. For the states that count it found none more than 0.03 eV lower.", "With r²SCAN+rVV10, VASP also relaxed the states that are stable or nearly so in a larger supercell, of 96 atoms whose images lie 14.2 Å apart, and corrected them likewise. That changed their energies by +0.07 eV at +3, +0.32 eV at +2, +0.21 eV at +1, +0.24 eV at 0, +0.30 eV at −1, +0.43 eV at −2 and +0.66 eV at −3. In that cell they and the perfect crystal were last relaxed with four k-points in place of one, which by itself changed their energies by up to 0.07 eV. DD-RSH-CAM wasn't run in that cell, and its energies at those charges are given the same changes. A still larger cell might move a level by up to as much again, either way. Any other charge takes the change of the nearest one that was repeated, or of that one's earlier structure where the larger cell chose another.", "As the Fermi level rises through the gap, the defect's charge goes from +2 to +1, then 0, then −1. (+2/+1) lies 0.10 eV above the valence-band top and 1.21 eV below the conduction-band bottom. (+1/0) lies 0.46 eV above the valence-band top and 0.85 eV below the conduction-band bottom. (0/−1) lies 1.23 eV above the valence-band top and 0.07 eV below the conduction-band bottom.", "Counting from the valence-band top, the study from r²SCAN+rVV10's energies, in HSE06's gap of 1.4 eV, has (+2/+1) at 0.11 eV; (+1/0) at 0.45 eV; (0/−1) at 1.12 eV; (−1/−2) at 1.34 eV. That puts (+2/+1) 1.25 eV, (+1/0) 0.90 eV, (0/−1) 0.24 eV and (−1/−2) 0.02 eV below HSE06's conduction-band bottom.", "The defect's own relaxation in DD-RSH-CAM gained 0.03 eV at +3, 0.02 eV at +2, 0.02 eV at +1, 0.02 eV at 0, 0.02 eV at −1, 0.02 eV at −2 and 0.03 eV at −3.", "At a charge of +1 the defect can capture an electron from the conduction-band bottom, which frees 0.85 eV. The atoms then move, by 10.5 amu^½ Å in mass-weighted distance, and give 0.56 eV to phonons, so the emission peaks at 0.28 eV. Of that relaxation, 0.04 eV is the correction for the cell's size, mostly for the ions' polarisation beyond it. The motion and its forces are only those within the cell. By the forces that set off that motion, the phonons' mean energy is 10 meV, and so the Huang–Rhys factor is 54. That makes the band 0.18 eV wide at half its height in the cold, and 0.40 eV at 300 K. The two states' parabolas cross 0.04 eV up, which is the classical barrier to capture without light. Any error in DD-RSH-CAM's gap passes into these energies. Stiff modes rule the phonons' mean energy, so the Huang–Rhys factor is a lower bound. This isn't the light of a transition within Nb's own d or f shells, which wasn't calculated. By these energies so much of what the capture frees goes to phonons that it would hardly give light, so its peak and width are only for information. This hybrid's light, as it's calculated here, wasn't checked against measurement.", "At a charge of +3 and −3 at least one starting structure didn't settle, or moved atoms too far out for this cell, and is left out. Where Nb has a partly filled d or f shell, its levels are less sure, since its starting structures and spins come from semilocal functionals, and a hybrid too can misplace such a shell. That near the valence-band top, and at so high a charge, (+2/+1) may not lie in the gap at all, given the error of the correction for the cell's size.", "The level (0/−1) lies so near the conduction-band bottom that the charge −1 may not be stable."]}, "run_times": ["HSE06 single point, with a search for lower states, in our DFT code, 2 runs (48 atoms): 141 to 258 s each on 8 vCPUs (AMD EPYC).", "HSE06 relaxation, with a search for lower states, in our DFT code, 8 runs (48 atoms): 84 to 961 s each on 8 vCPUs (AMD EPYC, Intel Xeon).", "HSE06 band edges of the host in our DFT code (8 atoms): 8 s on 16 vCPUs (AMD EPYC).", "HSE06 relaxation of the host's own cell in our DFT code (8 atoms): 38 s on 8 vCPUs (Intel Xeon).", "HSE06 band edges of the host in our DFT code (8 atoms): 20 s on 8 vCPUs (AMD EPYC).", "DD-RSH-CAM single point, with a search for lower states, in our DFT code, 2 runs (48 atoms): 209 to 275 s each on 8 vCPUs (AMD EPYC).", "DD-RSH-CAM relaxation, with a search for lower states, in our DFT code, 8 runs (48 atoms): 121 to 1,616 s each on 8 vCPUs (AMD EPYC, Intel Xeon).", "DD-RSH-CAM band edges of the host in our DFT code (8 atoms): 10 s on 16 vCPUs (AMD EPYC).", "DD-RSH-CAM relaxation of the host's own cell in our DFT code (8 atoms): 96 s on 8 vCPUs (Intel Xeon).", "DD-RSH-CAM band edges of the host in our DFT code (8 atoms): 53 s on 8 vCPUs (Intel Xeon).", "HSE06 single point of a reference in our DFT code, 2 runs (1 to 2 atoms): 16 to 20 s each on 8 vCPUs (AMD EPYC).", "r²SCAN+rVV10 single point, with a search for lower states, in our DFT code, 6 runs (48 atoms): 36 to 108 s each on 8 vCPUs (AMD EPYC, Intel Xeon).", "r²SCAN+rVV10 single point of a reference in our DFT code, 2 runs (1 to 2 atoms): 3 s each on 8 vCPUs (AMD EPYC)."]}